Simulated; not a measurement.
{"formula": "NdHO", "space_group": "P4/nmm", "property": "vacancy", "of": {"defect": "O vacancy", "charge": 0}, "method": {"name": "r²SCAN supercell, relaxed in a fixed cell", "program": "our DFT code", "known_error": "In 25 pure metals the vacancy's energy was 0.3 eV from the measured one on average and up to 1.1 eV off, and O's in twelve oxides 0.8 eV and up to 1.9; no alloy or metallic compound was checked, and of magnetic compounds only two oxides, whose O vacancies were 0.3 and 0.9 eV too high."}, "notes": ["It is in a supercell of 96 atoms that repeats every 11.2 Å.", "The 4f electrons of Nd are held in the core, so a vacancy's electrons or holes can't change their number here. If they do in the real crystal, the vacancy takes less energy.", "In the compound the chemical potential of O is at most its element's, and wherever it is lower, the vacancy costs less by as much.", "Only the neutral defect was calculated, though in a crystal with a gap a charged one may cost less.", "The remaining notes are on the crystal's structure and ground state.", "A real form can lie above another if it is made at high pressure or temperature. DFT can also misrank two forms, as r²SCAN puts rutile above anatase, and hcp Co above bcc.", "Nd is calculated as trivalent, with its 4f electrons held in the core, so their moment and levels are left out. Its PAW file is pslibrary's, regenerated with an added f projector that was set by agreement with VASP.", "The gap in r²SCAN is usually too narrow, but the 4f levels that are left out, above all Pr's and Tb's, can really lie inside a wide gap, and make the real one narrower still."], "caution": "The crystal's structure or ground state is in some doubt; see the notes after the results.", "structure": {"origin_choice": 2, "cell": {"a": 7.894, "c": 5.575}, "sites": [["Nd", "2a", 0.75, 0.25, 0], ["Nd", "2c", 0.25, 0.25, 0.0538], ["Nd", "4e", 0, 0, 0.5], ["O", "8i", 0.25, 0.5147, 0.2561], ["H", "8i", 0.25, 0.0206, 0.7529]], "relaxed_in": "r²SCAN", "starting_structure": "a calculated one from the Materials Project"}, "values": {"formation_energy_with_its_atom_put_in_its_element_eV": 6.7, "the_same_with_no_atom_moved_eV": 6.89, "element_as": "O₂ molecules", "change_of_net_moment_without_4f_moments_muB": 0.0}, "ground_state": {"method": "r²SCAN", "program": "our DFT code", "energy_above_hull_meV_per_atom": 25, "magnetic_order_without_4f_moments": "none"}, "notes_on_the_results": {"notes": ["Relaxing moves the nearest atoms: 4 Nd by 0.09 Å outwards; 1 H by 0.13 Å inwards.", "The crystal's gap in r²SCAN is 2.35 eV, and the vacancy leaves 2.0 electrons in levels about 0.1 eV under the conduction band. In so small a cell, the vacancy's energy can lie 0.5 eV from a lone one's.", "A learned potential (PET-OMat) gave DFT its first guess, and found no other low minimum by pushing the atoms around this vacancy.", "The remaining notes are on the crystal's structure and ground state.", "The crystal lies 25 meV per atom above another structure of this formula, one from our own calculations in space group P-62m."]}, "run_times": {"this_property": ["The learned potential PET-OMat, relaxations of a supercell with a vacancy (95 atoms, 1 defect position): 70 s on 16 vCPUs (AMD EPYC).", "Our DFT code, r²SCAN relaxation in a fixed cell, 2 runs (9 k-points): 41 s (96 atoms, 4 steps) and 66 s (95 atoms, 6 steps) on 16 vCPUs (Intel Xeon).", "Our DFT code, r²SCAN single point, 4 runs (95 atoms): from 38 s (16 k-points) to 94 s (9 k-points, spin-polarised) on 16 vCPUs (Intel Xeon), summing to 4.2 min.", "Our DFT code, r²SCAN single point, 2 runs (24 atoms): 14 s (36 k-points) and 19 s (64 k-points) on 4 vCPUs (Intel Xeon).", "Together these used 1.9 vCPU-hours.", "Its runs, timed or not, include those on the perfect crystal, but not any shared ones behind its element's energy."]}}